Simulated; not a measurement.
{"step": "Ir(MeCp)(cod)* → Ir(cyclo[C(CH2)CHCHCHCH])(cod)* + H*", "covered_by": "O*, 14 in the cell, or 7.7 a nm²", "abbreviations": {"MeCp": "methylcyclopentadienyl, C6H7", "cod": "1,5-cyclooctadiene, C8H12"}, "face": "Ir(211)", "about": "Part of a network of reactions for the thermal atomic layer deposition of Ir on itself. The slab was cut from the crystal at rev-vdW-DF2's lattice (a = 3.859 Å), and is 8.5 Å thick, with its lowest 50% of atoms held. It has (111) terraces three atoms wide, between (100) steps. In rev-vdW-DF2's tests of this slab with Cl, CO and an adatom, a finer k-mesh than the energies' moved an energy of adsorption by up to 0.008 eV (0.4%), a wider cell (where the site was the same) by 0.009 eV (0.5%), and more held layers by 0.02 eV (1.2%), where the percentages are of those energies' mean size.", "method": "Plane-wave PAW DFT in our DFT code. rev-vdW-DF2 made the structures and vibrations, from starts that learned potentials proposed, and r²SCAN+rVV10, optB88-vdW and RPBE are single points on those structures. optB88-vdW is close kin to rev-vdW-DF2, so their agreement shows little. RPBE has no dispersion, so it binds large fragments too weakly, to the slab and to each other. A star marks what is adsorbed. Energies are electronic, with no zero-point energy unless they say so. PET-MAD ran with D3 dispersion. The slab is Ir120, with its lowest 60 atoms held, in a cell of 1.82 nm² by 27.5 Å, with a dipole correction. Its k-mesh is 2×2 shifted for structures and 2×2 shifted for energies, which are extrapolated from a Gaussian smearing of 0.2 eV. Each energy had a search for lower electronic states. rev-vdW-DF2's also tested for a magnet, and the other methods have spin only where it found one. In a bond or a structure the slab's atoms are marked (s) and the layer's (l), and z is from the slab's highest atom under the layer alone. Atoms count as bonded within 1.22 times the sum of their covalent radii plus 0.1 Å, and hollows of different stacking aren't told apart. Wavenumbers are with the slab held still, so by the reduced mass the stretch of a bond to one of its atoms is too low, by up to about half where that atom is much the lighter. The layer is held still too, so the stretch of a heavy atom's bond to one of its light atoms can be several times too low. The layer's copies are spectators, and whatever the equation names is added to them. Every structure has that same count, which stay whole on the slab but are arranged anew, and its energy is taken against the layer alone, as its own search arranged it, which needn't be the lowest way. What is added can squeeze the spectators into the rest of a small cell, which can cost more than on a wide face at this coverage. Only a metal atom that is added, bare or in a complex, may bond to spectators, and not if one of its ligands is their like. Any other bond to one counts as another species, and so as another step. Whether such a layer would form, or last at a process's temperature, isn't tested here. Each reactant and product is at its lowest found, in a cell of its own with the whole layer. But Ir(MeCp)(cod)* was sought by landing the free molecule, so a lower form may lie behind a barrier. A path may pass through such a form, and the values still count from the given one.", "the_layer_alone_in_rev-vdW-DF2": {"copies_by_their_bonds": {"O to 2 Ir": 10, "O to 3 Ir": 4}}, "search": "The learned potential PET-MAD began 18 scans and 40 guesses with the bonds half made, tried tops in 112 further arrangements of the spectators, and refined the lowest. DFT tried 3 of its lowest paths, and a lower one may exist. Moves between sites, of the spectators too, are taken to be faster than the step.", "known_errors": ["Against 15 barriers of small molecules on Ru, Rh, Ir and NiAl, derived from measurements (three are those of functionals that match molecular beams, one of them RPBE), the mean absolute error was 0.41 eV (46% of the mean size) in rev-vdW-DF2, 0.50 (55%) in r²SCAN+rVV10, 0.35 (39%) in optB88-vdW and 0.16 (18%) in RPBE. On average rev-vdW-DF2 put the 7 from the gas 0.56 eV (77%) too low, the 5 splittings on the surface 0.29 eV (31%) too low and the 3 recombinations 0.28 eV (22%) too high. In rev-vdW-DF2, 29 differences between them of over 0.2 eV (0.87 on average) were 58% off, and 86% had the right sign. So rev-vdW-DF2 missed our pass mark (0.2 eV and 25%, with differences under 50% off and 85% right in sign). RPBE met it. Trends between faces are barely tested. No measured case had a halogen, a precursor or a large ligand, or was on Mo or a silicide.", "In all 26 whole reactions that were checked against tabulated enthalpies (of metal halides, carbonyls and RuO₄), all four methods put the way from the gaseous precursor to the film too far uphill, by a mean 1.6 to 1.9 eV a molecule (47% to 57% of the mean size). Their spread doesn't show this error, and how it's shared among the steps is unknown.", "That check is of clean faces. Among spectators only two values were checked, water's binding among O on Ru and CO's barrier to burning among O on Rh (with 0.44 of a layer, against the measured 0.5), and the mean absolute error was 0.18 eV (20% of the mean size) in rev-vdW-DF2, 0.33 (37%) in r²SCAN+rVV10, 0.18 (21%) in optB88-vdW and 0.27 (30%) in RPBE. These are too few for a pass.", "A lower arrangement may exist. A fragment that is no step's reactant has seldom had such a start.", "Of 161 random states and tops on covered faces, a search twice as long from another seed found one lower by over 0.1 eV for 29 (18%), by 1.12 eV at most, and only a higher one for 25. It found one for 1 of the 2 that had none.", "In 14 random cases with no spin in the narrower cells, VASP's r²SCAN+rVV10 gave the saddles' heights over their two ends within 0.008 eV of this program's on average (1.0% of their mean size), and 0.04 eV at worst."], "outcome": "The top is a saddle that was converged on DFT's forces, with a negative curvature along its mode. DFT relaxations from its two sides gave the structures before and after it. Those could stop at 0.05 eV/Å, so either may be a shelf and no true minimum.", "top_above_the_reactants_eV": {"covered": {"rev-vdW-DF2": 1.04, "r²SCAN+rVV10": 0.65, "optB88-vdW": 1.36, "RPBE": 3.03, "range": "2.38 eV, 157% of their mean size (0.71 eV without RPBE)"}, "clean": {"rev-vdW-DF2": 0.5, "r²SCAN+rVV10": 0.44, "optB88-vdW": 0.66, "RPBE": 0.62}}, "top_above_the_free_molecule_eV": {"covered": {"rev-vdW-DF2": -1.29, "r²SCAN+rVV10": -2.11, "optB88-vdW": -1.24, "RPBE": 2.61, "range": "4.72 eV, 260% of their mean size (0.87 eV without RPBE)", "signs": "differ, but only by RPBE's"}, "clean": {"rev-vdW-DF2": -3.87, "r²SCAN+rVV10": -4.63, "optB88-vdW": -3.58, "RPBE": -0.51}}, "rise_of_the_top_from_the_clean_face_eV": {"rev-vdW-DF2": 2.58, "r²SCAN+rVV10": 2.52, "optB88-vdW": 2.34, "RPBE": 3.12, "range": "0.78 eV, 30% of their mean size (0.24 eV without RPBE)", "signs": "agree"}, "entrance": "PET-MAD pressed the molecule through the layer onto the slab and lifted it off in several ways, and DFT relaxed only the highest point of the lowest one or two, with the height of its centre held and springs that keep its bonds from stretching far, which can raise it. A point whose layer then moved by over 0.8 Å is passed over, so the easiest way in may be lower. It lay 3.8 Å from the slab, and at -0.64 eV against the free molecule in rev-vdW-DF2. So no clear barrier over the gas was seen, but the potential may hide one further in. The layer moved by up to 0.4 Å in that relaxation, so a point further in may lie higher.", "rates": {"about": "By transition-state theory, at kT/h over the highest in free energy of the top and the two sides, with no tunnelling, diffusion or count of equivalent paths. Where two fragments meet, a constant is per site, and is to be multiplied by both coverages. The adsorbate's atoms vibrate harmonically on a rigid slab, with imaginary modes and those under 50 cm⁻¹ raised to that, which understates the entropy of what is loosely bound. They leave out the layer's own vibrations and the entropy of its arrangements. The products apart have no energy here, so no rise to them is counted.", "°C": [200, 300, 400], "forward": {"rev-vdW-DF2_zero_point_change_to_the_top_eV": -0.11, "rev-vdW-DF2_prefactor_over_the_top_at_300_°C_per_s": "6.1e+10", "log10_rate_constant_per_s": {"rev-vdW-DF2": [0.9, 2.6, 3.8], "r²SCAN+rVV10": [5.0, 6.0, 6.7], "optB88-vdW": [-2.5, -0.2, 1.4], "RPBE": [-20.3, -14.9, -11.1], "range": [25.3, 20.9, 17.8], "range_without_RPBE": [7.5, 6.2, 5.3]}}, "from_the_gas": {"about": "Of an ideal gas that is trapped at every collision, and then either leaves or takes this step, on 15 sites a nm². It assumes a free way to where the path begins, which may be a ready hole in the layer, so the real chance may be orders of magnitude lower.", "collisions_per_site_and_s_at_10_Pa": [4100.0, 3800.0, 3500.0], "log10_chance_per_collision_if_the_way_in_is_free": {"rev-vdW-DF2": [0.0, 0.0, 0.0], "r²SCAN+rVV10": [0.0, 0.0, 0.0], "optB88-vdW": [0.0, 0.0, 0.0], "RPBE": [-35.0, -30.2, -26.8], "range": [35.0, 30.2, 26.8], "range_without_RPBE": [0.0, 0.0, 0.0]}}}, "in_rev-vdW-DF2": {"apart": {"Ir(MeCp)(cod)*": "C to 1 Ir"}, "along_the_path": {"before": {"eV_against_the_top_on_the_structures_mesh": -0.96, "parting_C2–H3_Å": 1.1, "bonded": "Ir to 2 Ir; C to 1 Ir (×4)"}, "top": {"eV_against_the_top_on_the_structures_mesh": 0.0, "parting_C2–H3_Å": 1.51, "bonded": "Ir to 2 Ir; C to 1 Ir (×5); H to 1 Ir"}, "after": {"eV_against_the_top_on_the_structures_mesh": -0.58, "parting_C2–H3_Å": 2.42, "bonded": "Ir to 2 Ir; C to 1 Ir (×5); H to 2 Ir"}}, "at_the_top": {"bonds_to_the_slab_Å": {"Ir1–Ir(s)": [2.64, 2.72], "C2–Ir(s)": [2.35], "H3–Ir(s)": [1.63], "C6–Ir(s)": [2.14], "C9–Ir(s)": [2.17], "C11–Ir(s)": [2.19], "C13–Ir(s)": [2.31]}, "own_bonds_Å": {"C2–C6": 1.49, "Ir1–C7": 2.19, "C6–C7": 1.5, "C7–C9": 1.5, "C9–C11": 1.49, "C6–C13": 1.49, "C11–C13": 1.43, "Ir1–C15": 2.19, "Ir1–C17": 2.21, "C15–C17": 1.41, "C17–C19": 1.52, "C19–C22": 1.53, "Ir1–C25": 2.23, "C22–C25": 1.5, "Ir1–C27": 2.18, "C25–C27": 1.41, "C27–C29": 1.53, "C15–C32": 1.51, "C29–C32": 1.55}, "bader_charge_e": 0.6, "bader_charges_e": {"Ir1": 0.37, "C2": -0.09, "C6": -0.09, "C7": -0.05, "C9": -0.07, "C11": -0.08, "C13": -0.1, "C15": -0.07, "C17": -0.09, "C19": 0.04, "C22": 0.05, "C25": -0.07, "C27": -0.07, "C29": 0.04, "C32": 0.05}, "work_function_eV": {"the_layer_alone": 6.82, "with_it": 5.18}, "wavenumbers_cm-1": "901i 50 64 84 108 112 115 167 175 206 215 237 252 265 311 322 337 370 377 389 418 430 470 478 496 559 589 622 645 673 689 742 746 781 784 791 806 810 837 839 853 872 884 908 933 957 959 961 964 974 998 1003 1014 1024 1042 1054 1076 1087 1137 1144 1159 1163 1188 1192 1216 1218 1222 1265 1273 1277 1296 1302 1314 1334 1347 1349 1391 1398 1430 1443 1447 1453 1467 2028 2904 2923 2953 2958 2962 2969 2973 2993 2998 3005 3021 3032 3036 3051 3056 3070 3072 3085", "to_the_nearest_spectators_Å": ["H3–O(l) 2.24", "H21–O(l) 2.36", "H18–O(l) 2.44"], "structure_Å": "Ir1 0.00 0.00 1.48; C2 -1.93 -3.17 2.01; H3 -0.56 -3.16 1.38; H4 -1.36 -3.25 2.95; H5 -2.69 -3.97 1.99; C6 -2.44 -1.81 1.69; C7 -1.93 -0.55 2.34; H8 -1.78 -0.61 3.42; C9 -2.89 0.51 1.87; H10 -3.02 1.40 2.48; C11 -4.14 -0.18 1.42; H12 -5.13 0.22 1.64; C13 -3.87 -1.58 1.33; H14 -4.63 -2.36 1.41; C15 0.83 -1.37 2.96; H16 0.65 -2.41 2.67; C17 1.92 -0.73 2.32; H18 2.40 -1.30 1.52; C19 2.79 0.30 3.01; H20 2.79 0.10 4.09; H21 3.83 0.16 2.69; C22 2.34 1.73 2.70; H23 2.89 2.10 1.82; H24 2.61 2.43 3.52; C25 0.87 1.82 2.41; H26 0.55 2.68 1.81; C27 -0.10 1.25 3.26; H28 -1.08 1.75 3.23; C29 0.21 0.52 4.56; H30 -0.62 0.68 5.26; H31 1.09 0.98 5.02; C32 0.44 -1.00 4.38; H33 1.23 -1.36 5.07; H34 -0.47 -1.56 4.66; Ir(s) -1.47 -1.44 -0.18; Ir(s) -1.97 1.18 0.03; Ir(s) -0.95 -4.02 0.05; Ir(s) -3.95 -0.54 -0.73; O(l) -0.11 -5.35 1.20; O(l) 5.34 1.29 1.27; O(l) 2.35 -3.36 0.22"}}, "notes": ["Ir(MeCp)(cod)* is bound differently on the clean face (Ir to 4 Ir; C to 1 Ir (×6)), so the two faces' values are of unlike states."], "doubts": ["Some of these results are doubtful; see the notes after them."], "notes_on_the_results": {"doubts": ["In rev-vdW-DF2 1 of 5 starts of Ir(MeCp)(cod)* didn't stay as they were. The lowest of those became Ir(cod)* + (MeCp)*, 0.62 eV below the given state, which may be short-lived.", "Ir(MeCp)(cod)* on the clean face has a ring that lies on the slab, and holds its Ir by only one carbon, so it's well on the way to splitting."]}, "run_times": ["a search for a fragment's layers with the learned potential PET-MAD (158 atoms): 4,424 s on 16 vCPUs (AMD EPYC).", "anneals by molecular dynamics, and relaxations with a learned potential, and not DFT (134 atoms): 85 s on one shared H100.", "relaxations with a learned potential, and not DFT (134 atoms): 1 s on one shared H100.", "rev-vdW-DF2 relaxation of a slab in our DFT code, 4 runs (134 atoms): 183 to 268 s each on 16 vCPUs (AMD EPYC, Intel Xeon).", "rev-vdW-DF2 single point on a slab in our DFT code, with a search for lower electronic states, 4 runs (134 to 168 atoms): 111 to 1,235 s each on 16 vCPUs (AMD EPYC, Intel Xeon).", "a search for a fragment's poses with the learned potential PET-MAD (154 atoms): 2,899 s on 16 vCPUs (Intel Xeon).", "a search for a step's saddles with the learned potential PET-MAD, 2 runs (154 to 168 atoms): 2,458 to 2,745 s each on 16 vCPUs (AMD EPYC, Intel Xeon).", "a search for a fragment's poses among spectators with the learned potential PET-MAD (168 atoms): 2,429 s on 16 vCPUs (AMD EPYC).", "rev-vdW-DF2 search for a saddle and its ends in our DFT code, with the learned potential PET-MAD choosing the steps (168 atoms): 5,209 s on 16 vCPUs (AMD EPYC).", "r²SCAN+rVV10 single point on a slab in our DFT code, with a search for lower electronic states, 2 runs (134 to 168 atoms): 438 to 823 s each on 16 vCPUs (Intel Xeon).", "optB88-vdW single point on a slab in our DFT code, with a search for lower electronic states, 2 runs (134 to 168 atoms): 140 to 332 s each on 16 vCPUs (Intel Xeon).", "RPBE single point on a slab in our DFT code, with a search for lower electronic states, 2 runs (134 to 168 atoms): 86 to 224 s each on 16 vCPUs (AMD EPYC, Intel Xeon).", "rev-vdW-DF2 force constants of an adsorbate by finite differences in our DFT code, 6 runs (168 atoms): 1,671 to 7,017 s each on 16 vCPUs (AMD EPYC, Intel Xeon)."]}